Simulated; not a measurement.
{"formula": "Ca7H12At2", "space_group": "P-6", "property": "band gap", "method": {"name": "HSE06, without phonons or spin–orbit coupling, but for the values that name the coupling", "program": "dft", "known_error": "We have no test against measurement on compounds of At, and in our tests on ten ionic halides to which it gave 4 to 6 eV, HSE06 was 1.1 to 2.6 eV narrower than the measured band gap."}, "notes": ["The change that spin–orbit coupling makes to the gap is from HSE06 made self-consistent with it.", "The remaining notes are on the crystal's structure and ground state.", "Nearly all the compounds of At from which the hull is built are copies of like elements' compounds, so a missing competing phase is likelier than usual.", "Spin–orbit coupling, left out unless a result names it, is strong in At. In our r²SCAN tests it raised four astatides' formation energies by 0.2 eV per At atom, lowered KAtF₄'s by as much, and narrowed the astatides' gaps by up to 0.9 eV."], "structure": {"cell": {"a": 9.732, "c": 3.867}, "sites": [["Ca", "1a", 0, 0, 0], ["Ca", "3j", 0.3945, 0.077, 0], ["Ca", "3k", 0.0889, 0.7167, 0.5], ["H", "3j", 0.1214, 0.2661, 0], ["H", "3j", 0.4165, 0.3599, 0], ["H", "3k", 0.0482, 0.4334, 0.5], ["H", "3k", 0.2059, 0.1033, 0.5], ["At", "1c", "1/3", "2/3", 0], ["At", "1f", "2/3", "1/3", 0.5]], "relaxed_in": "r²SCAN", "starting_structure": "a guess, made by putting other elements into another crystal's structure, with its cell estimated from like compounds, by learned potentials and a fit to DFT's volumes"}, "values": {"band_gap_eV": 3.76, "gap_type": "indirect", "valence_top_at": "K", "conduction_bottom_at": "H", "least_direct_gap_eV": 4.31, "least_direct_gap_at": "K", "band_gap_with_spin_orbit_eV": 3.28, "least_direct_gap_with_spin_orbit_eV": 3.83}, "ground_state": {"method": "r²SCAN", "program": "dft", "energy_above_hull_meV_per_atom": 69, "band_gap_eV": 3.31, "band_gap_with_spin_orbit_eV": 2.9, "magnetic_order": "none"}, "run_times": {"this_property": ["HSE06 single point with band energies, 2 runs (21 atoms, 20 k-points): 33 s (bands at 2 k-points) and 61 s (bands at 5 k-points) on 16 vCPUs (Intel Xeon).", "HSE06+SOC single point with band energies (21 atoms, 20 k-points, bands at 2 k-points): 2.7 min on 32 vCPUs (Intel Xeon).", "Together these used 1.9 vCPU-hours."]}}